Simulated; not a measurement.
{"formula": "CsAuTe", "space_group": "Pmma", "property": "Seebeck coefficient against doping and temperature", "of": {"carriers": "holes"}, "method": {"name": "Boltzmann equation at a constant relaxation time, on r²SCAN's bands with spin–orbit coupling and without rVV10", "program": "The DFT code and BoltzTraP2 26.3.1", "known_error": "In our only tests with gaps over 1 eV in r²SCAN, on three oxides and TiCoSb, whose gaps reach 2.2 eV, it fell short of all 14 measured coefficients, typically by a third."}, "notes": ["BoltzTraP2 interpolated the bands from 130 k-points that symmetry leaves distinct, and misses further points near the edges by about 1 meV.", "Each mass is that of one parabolic band with as many holes and the same conductivity or Seebeck coefficient.", "The values without an axis are for grains of all orientations side by side.", "While one sign of carrier conducts, the coefficient depends on how the relaxation time changes with energy, and not on its length. The second set of values has scattering in proportion to the density of states, which in doped crystals missed measurements by more, nearly always falling short, and sometimes had the wrong sign.", "The highest power factor is sought among the dopings of 10¹⁷ to 10²¹ per cm³ that give the coefficient the carriers' own sign, and leave the Fermi level within 0.5 eV of the gap.", "Doping only moves the Fermi level in the static crystal's bands, which is crude at 10²¹ per cm³. Phonon drag and polarons are left out, and whether the crystal can be so doped or so heated isn't calculated.", "The remaining notes are on the crystal's structure and ground state.", "The gap in r²SCAN+rVV10 is typically 20 to 30% too narrow, by our tests.", "With spin–orbit coupling a gap in r²SCAN+rVV10 is usually too narrow, so it needn't be nearer the real one than the gap without."], "caution": "The crystal's structure or ground state is in some doubt; see the notes after the results.", "structure": {"cell": {"a": 6.051, "b": 5.32, "c": 7.247}, "sites": [["Cs", "2e", 0.25, 0, 0.2882], ["Au", "2b", 0, 0.5, 0], ["Te", "2f", 0.25, 0.5, 0.7054]], "relaxed_in": "r²SCAN+rVV10", "starting_structure": "a measured one from the Crystallography Open Database"}, "values": {"net_doping_per_cm3": [1e+18, 1e+19, 1e+20, 1e+21], "seebeck_coefficient_microvolt_per_K": {"300 K": [466, 274, 125, 35], "600 K": [584, 388, 206, 71], "900 K": [648, 453, 262, 105]}, "seebeck_coefficient_with_scattering_by_density_of_states_microvolt_per_K": {"300 K": [390, 199, 49, 3], "600 K": [495, 299, 122, 18], "900 K": [555, 364, 177, 38]}, "seebeck_coefficient_by_axis_microvolt_per_K": {"a": {"300 K": [478, 287, 142, 41], "600 K": [605, 408, 224, 82], "900 K": [668, 473, 280, 119]}, "b": {"300 K": [465, 273, 120, 24], "600 K": [576, 380, 196, 51], "900 K": [633, 436, 244, 77]}, "c": {"300 K": [437, 243, 76, 33], "600 K": [530, 333, 150, 59], "900 K": [595, 401, 213, 96]}}, "conductivity_over_relaxation_time_1e18_per_ohm_m_s": {"300 K": [0.035, 0.35, 3.0, 18], "600 K": [0.028, 0.28, 2.6, 17], "900 K": [0.023, 0.23, 2.2, 16]}, "conductivity_over_relaxation_time_by_axis_1e18_per_ohm_m_s": {"a": {"300 K": [0.046, 0.45, 4.4, 34], "600 K": [0.042, 0.42, 4.1, 32], "900 K": [0.038, 0.38, 3.7, 30]}, "b": {"300 K": [0.041, 0.4, 3.5, 18], "600 K": [0.032, 0.32, 2.9, 16], "900 K": [0.024, 0.24, 2.3, 14]}, "c": {"300 K": [0.019, 0.19, 1.2, 3.0], "600 K": [0.011, 0.11, 0.83, 3.0], "900 K": [0.0069, 0.068, 0.59, 2.9]}}, "undoped_seebeck_coefficient_microvolt_per_K": {"900 K": -434}, "undoped_seebeck_coefficient_with_scattering_by_density_of_states_microvolt_per_K": {"900 K": -694}, "undoped_seebeck_coefficient_by_axis_microvolt_per_K": {"a": {"900 K": -491}, "b": {"900 K": -134}, "c": {"900 K": -609}}, "undoped_conductivity_over_relaxation_time_1e18_per_ohm_m_s": {"900 K": 0.0017}, "undoped_conductivity_over_relaxation_time_by_axis_1e18_per_ohm_m_s": {"a": {"900 K": 0.0032}, "b": {"900 K": 0.0011}, "c": {"900 K": 0.00077}}, "undoped_carriers_of_each_sign_per_cm3": {"900 K": 1.7e+16}, "fermi_level_below_the_valence_band_top_eV": {"300 K": [-0.07, -0.01, 0.08, 0.27], "600 K": [-0.22, -0.09, 0.04, 0.26], "900 K": [-0.39, -0.21, -0.02, 0.24]}, "conductivity_mass_in_electron_masses": {"300 K": [0.8, 0.81, 0.93, 1.5], "600 K": [1.0, 1.0, 1.1, 1.6], "900 K": [1.2, 1.2, 1.3, 1.8]}, "seebeck_mass_in_electron_masses": {"300 K": [0.8, 0.82, 1.0, 1.2], "600 K": [1.0, 1.0, 1.1, 1.2], "900 K": [1.1, 1.1, 1.2, 1.3]}, "highest_power_factor_over_relaxation_time_1e10_W_per_m_K2_s": {"300 K": 5.0, "600 K": 12, "900 K": 20}, "doping_at_that_power_factor_per_cm3": {"300 K": 2e+20, "600 K": 2e+20, "900 K": 4e+20}, "seebeck_coefficient_at_that_power_factor_microvolt_per_K": {"300 K": 103, "600 K": 146, "900 K": 157}, "gap_of_these_bands_eV": 1.31}, "ground_state": {"method": "r²SCAN+rVV10", "program": "dft", "energy_above_hull_meV_per_atom": 0, "magnetic_order": "none"}, "notes_on_the_results": {"notes": ["The bands have a gap of 1.31 eV, against a gap of 1.44 eV without spin–orbit coupling.", "Within 0.3 eV of their top, the valence bands have maxima at Γ (one valley).", "The undoped values hang on the gap, and the coefficient above all on the assumption that electrons and holes have the same relaxation time. At 900 K they hold only for a perfect crystal, since a real one's defects can outnumber so few carriers. At 300 and 600 K the gap is too wide for the sums to give them.", "The remaining notes are on the crystal's structure and ground state.", "Learned potentials relaxed some other structures of this formula and put them higher, and DFT didn't calculate them, so one may still be lower."]}, "run_times": {"this_property": ["r²SCAN single point, 2 runs (6 atoms): 5 s (48 k-points) and 13 s (180 k-points) on 4 vCPUs (Intel Xeon 6975P-C).", "r²SCAN single point with band energies, 2 runs (6 atoms, 48 k-points): 5 s (bands at 4 k-points) and 13 s (bands at 72 k-points) on 4 vCPUs.", "r²SCAN+SOC single point with band energies, 3 runs (6 atoms, 48 k-points): from 12 s (bands at 36 k-points) to 19 s (bands at 76 k-points) on 16 vCPUs (AMD EPYC), summing to 45 s.", "BoltzTraP2, band interpolation and Boltzmann transport (6 atoms, 8 bands, 130 irreducible k-points): 4 s on 4 vCPUs (Intel Xeon).", "BoltzTraP2, band interpolation and search for valleys (6 atoms, 8 bands, 130 irreducible k-points): 2 s on 4 vCPUs (Intel Xeon).", "Together these used 15 vCPU-minutes."]}}